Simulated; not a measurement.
{"property": "core-level binding energies and their shifts (XPS)", "surface": "dried amorphous SiO₂, with strained, exposed Si and 1.4 free OH per nm²", "species": "SiPh(OMe)3 (trimethoxy(phenyl)silane), adsorbed whole. 1 of its O is bonded to 1 Si of the surface. It accepts 1 hydrogen bond.", "structure_from": "r²SCAN+rVV10 in our DFT code relaxed it, after a search with a learned potential. It's the lowest structure found in which the adsorbate stays whole, but the search also met a lower product of a reaction.", "series": ["Core levels after adsorption of SiPh(OMe)3 on amorphous SiO₂, changing how the surface is ended"], "slab": "The slab was cut from a glass that the learned potential PET-MAD-S 1.6 quenched from the melt, and that r²SCAN+rVV10 relaxed to zero stress. Its lower part is held, and the cut bonds there are capped with H or OH. That potential chose which silanols to condense, and annealed the top, and r²SCAN+rVV10 then chose among several forms. Here its cell has 61 O, 30 Si, 22 H and 9 C in all, on 1.45 nm², which makes 0.69 of the added species per nm². This is one patch of 1.5 nm² of one glass, whose sites differ from each other and from other patches'. It has strained small rings, and hollows about 5 Å deep. Its two silanols are a vicinal pair, with no hydrogen bond. One top Si is strongly flattened, and may be unusually reactive. The clean face is metastable, as a rearranged form of a slab of 95 atoms lies about 2.4 eV lower in r²SCAN+rVV10.", "definition": "A binding energy is the energy that takes one electron out of that atom's core shell, with the other electrons relaxed and the nuclei held, as in the main line of an X-ray photoelectron spectrum (XPS). It counts from the clean face's vacuum level, with the substrate's own lines held where they are on the clean face, as spectra are aligned in practice. A measured spectrum counts from the sample's Fermi level, and so lies several eV lower, so it's the distances between the lines here, the substrate's included, that compare with one. A shift is this line less the other, so that a positive one is a higher binding energy. Its initial-state part is the change in the depth of the shell's Kohn–Sham level without a hole, and its final-state part is the rest, which is negative where the hole is better screened. Satellites, multiplets and vibrations are left out.", "method": "Plane-wave PAW DFT in VASP 6.6.1, in r²SCAN, HSE06 and PBEsol, all on that one structure, with a cutoff of 450 eV, real-space projectors, Gaussian smearing of 0.05 eV, the Γ point, and the Coulomb kernel cut off across the vacuum. The PAW files are O, Si_GW, H and C. Each energy is the difference of two self-consistent total energies, with and without the hole (ΔSCF). The hole is spherical and has no spin, and the rest of the core is frozen. The runs have no spin. The electron leaves the slab. Our own classical correction turns the thin slab, with a hole in every cell, into a thick solid with one hole. It treats the hole as a charge in a layered dielectric (after Komsa and Pasquarello, Phys. Rev. Lett. 110, 095505, 2013), whose permittivity is the slab's own answer to a field in r²SCAN. With a hole the bands' fillings are held, with few or no empty bands, so VASP's warnings of too few bands and of their order are expected. The energy is minimised until a step gains under 3 meV, or for at most 16 steps (twice, if those still gain over 30), in PBEsol from the ground state's orbitals, and then in each other functional from the last one's. That aims at the state which grows out of the ground state, though where the hole pulls an empty level down, electrons can drift into it. Charges are Bader's, from critic2, and count the hole's own. They're only a rough guide to a shift, since a hole makes its atom's basin swell, and the border between two atoms of one element moves easily. So a species' gain of Bader electrons overstates what the hole draws from the slab, most of all where its atom is bonded to the surface. A bond here is a distance within about 0.4 Å of the sum of two covalent radii.", "scale": "The calculation gives only differences, so each functional is made to match one measured line of each element, which no shift depends on: Si 2p3/2 at 107.1 eV in SiH4 gas (our estimate from the 107.3 eV that Ozaki et al., 2016 give for Si 2p, which we take for the doublet's centre); O 1s at 539.9 eV in H2O gas (as given by Ozaki et al., 2016); C 1s at 290.84 eV in CH4 gas (as given by Wang and Chong, 2025).", "known_errors": "Our lab check was on OH, water and small molecules on oxides, half of them on TiO₂. r²SCAN missed 14 measured shifts between two lines of one element in one sample by 0.30 eV on average, or 11% of their mean size (HSE06 by 0.31 eV and PBEsol by 0.29 eV), and by 1.1 at most, and had the right sign in 14 of the 14 of 0.2 eV or more. It missed 4 distances between lines of unlike elements by 0.34 eV on average, or 0.16% (HSE06 by 0.26 eV and PBEsol by 0.53 eV), and by 0.5 at most. That met our own marks. It had no case like this one, with such a species on this sort of substrate, so these values' errors may be larger. On the molecules by which we chose the PAW files, r²SCAN's shifts differed on average from those of all-electron PySCF, whose whole core relaxes, by 0.18 eV for Si (7%; 6 molecules; 0.11 eV in the final-state part alone), 0.03 eV for O (2%; 8 molecules; 0.05 eV in the final-state part alone) and 0.05 eV for C (1%; 10 molecules; 0.03 eV in the final-state part alone). In tests on a few insulators and semiconductors, a line moved by 0.03 eV on average and 0.16 at most with the holes twice as far apart, at the same coverage (21 holes, in PBEsol); by 0.03 eV on average and 0.10 at most with a thicker slab (9 holes, in PBEsol); by 0.01 eV on average and 0.08 at most with a finer k-mesh (15 holes, in PBEsol); by 0.03 eV on average and 0.13 at most with a cutoff of 600 eV and exact projectors (9 holes, in r²SCAN). Between our thin slabs of one compound, the distance of the substrate's own lines from each other varies by up to about 0.4 eV (0.7 in SrTiO₃). No shift of a surface species from a free molecule was checked against measurements, and such a one also has the error of the face's vacuum level. The lines are for this coverage, and include the field of the species in the other cells. In three PBEsol tests outside metals, a quarter of the coverage moved a line by 0.14 to 0.37 eV, or 14 to 27% of the species' change to the vacuum level. A line also depends on its structure: bonds 0.02 Å shorter moved one molecule's Hf 4f by 0.22 eV.", "substrate": {"about": "Its own lines are of a hole on one atom near the clean slab's middle, which is only 5 Å under its outermost atoms, moved by their initial-state shifts to the mean of that element's atoms there.", "binding_energy_eV": {"Si 2p3/2": {"r²SCAN": 108.81, "HSE06": 108.85, "PBEsol": 108.57}, "O 1s": {"r²SCAN": 538.17, "HSE06": 538.16, "PBEsol": 538.18}}, "standard_deviation_of_those_atoms'_levels_in_r²SCAN_eV": {"Si": 0.18, "O": 0.16}, "electronic_permittivity_in_the_slab's_middle_in_r²SCAN": 2.3, "change_of_the_vacuum_level_from_the_clean_face's_in_r²SCAN_eV": -1.06}, "lines": [{"line": "Si 2p3/2", "atom": "Si1", "which_is": "Si in SiPh(OMe)3, bonded to 3 O and C", "atoms_like_it_with_itself": 1, "bond_lengths_ang": {"O": [1.6, 1.62, 1.73], "C": [1.84]}, "height_over_the_clean_face's_outermost_heavy_atom_ang": 1.2, "binding_energy_eV": {"r²SCAN": 108.58, "HSE06": 108.66, "PBEsol": 108.41}, "shifts": [{"from": "the substrate's own line", "eV": {"r²SCAN": -0.23, "HSE06": -0.19, "PBEsol": -0.16}, "initial-state_part_in_r²SCAN_eV": 0.0, "final-state_part_in_r²SCAN_eV": -0.23}, {"from": "free SiPh(OMe)3's Si bonded to 3 O and C", "eV": {"r²SCAN": 1.46, "HSE06": 1.49, "PBEsol": 1.39}, "initial-state_part_in_r²SCAN_eV": 2.15, "final-state_part_in_r²SCAN_eV": -0.69}], "in_r²SCAN": {"bader_charge_without_and_with_the_hole_e": [3.09, 2.92], "species'_gain_of_bader_electrons_with_the_hole": 0.08, "correction_for_the_hole's_images_already_included_eV": 2.48}}, {"line": "O 1s", "atom": "O2", "which_is": "O in SiPh(OMe)3, bonded to C and Si, and to Si of the surface", "atoms_like_it_with_itself": 1, "bond_lengths_ang": {"C": [1.48], "Si": [1.73], "surface Si": [1.83]}, "height_over_the_clean_face's_outermost_heavy_atom_ang": 0.2, "binding_energy_eV": {"r²SCAN": 540.0, "HSE06": 540.0, "PBEsol": 540.0}, "shifts": [{"from": "the substrate's own line", "eV": {"r²SCAN": 1.83, "HSE06": 1.84, "PBEsol": 1.83}, "initial-state_part_in_r²SCAN_eV": 2.17, "final-state_part_in_r²SCAN_eV": -0.34}, {"from": "free SiPh(OMe)3's O bonded to C and Si", "eV": {"r²SCAN": 2.18, "HSE06": 2.2, "PBEsol": 2.08}, "initial-state_part_in_r²SCAN_eV": 3.22, "final-state_part_in_r²SCAN_eV": -1.04}], "in_r²SCAN": {"bader_charge_without_and_with_the_hole_e": [-1.44, -0.85], "species'_gain_of_bader_electrons_with_the_hole": 0.12, "correction_for_the_hole's_images_already_included_eV": 2.4}}, {"line": "C 1s", "atom": "C3", "which_is": "C in SiPh(OMe)3, bonded to 3 H and O", "atoms_like_it_with_itself": 2, "bond_lengths_ang": {"H": [1.09, 1.09, 1.09], "O": [1.44]}, "height_over_the_clean_face's_outermost_heavy_atom_ang": -0.6, "binding_energy_eV": {"r²SCAN": 292.31, "HSE06": 292.34, "PBEsol": 292.18}, "shifts": [{"from": "free SiPh(OMe)3's C bonded to 3 H and O", "eV": {"r²SCAN": 0.2, "HSE06": 0.21, "PBEsol": 0.12}, "initial-state_part_in_r²SCAN_eV": 1.15, "final-state_part_in_r²SCAN_eV": -0.95}], "in_r²SCAN": {"bader_charge_without_and_with_the_hole_e": [0.48, -0.59], "species'_gain_of_bader_electrons_with_the_hole": 0.07, "range_of_the_like_atoms'_initial-state_shifts_from_this_one_eV": [0.0, 0.09], "correction_for_the_hole's_images_already_included_eV": 2.35}}, {"line": "C 1s", "atom": "C4", "which_is": "C in SiPh(OMe)3, bonded to 3 H and O", "atoms_like_it_with_itself": 1, "bond_lengths_ang": {"H": [1.08, 1.09, 1.09], "O": [1.48]}, "height_over_the_clean_face's_outermost_heavy_atom_ang": 0.8, "binding_energy_eV": {"r²SCAN": 292.99, "HSE06": 293.06, "PBEsol": 292.85}, "shifts": [{"from": "free SiPh(OMe)3's C bonded to 3 H and O (the one at 292.18 eV in r²SCAN, 1.42 Å from its heavy neighbour)", "eV": {"r²SCAN": 0.81, "HSE06": 0.86, "PBEsol": 0.72}, "initial-state_part_in_r²SCAN_eV": 1.67, "final-state_part_in_r²SCAN_eV": -0.86}], "in_r²SCAN": {"bader_charge_without_and_with_the_hole_e": [0.37, -0.61], "species'_gain_of_bader_electrons_with_the_hole": 0.09, "correction_for_the_hole's_images_already_included_eV": 2.43}}, {"line": "O 1s", "atom": "O5", "which_is": "O in SiPh(OMe)3, bonded to C and Si", "atoms_like_it_with_itself": 2, "bond_lengths_ang": {"C": [1.43], "Si": [1.6]}, "height_over_the_clean_face's_outermost_heavy_atom_ang": 2.2, "binding_energy_eV": {"r²SCAN": 538.81, "HSE06": 538.8, "PBEsol": 538.86}, "shifts": [{"from": "the substrate's own line", "eV": {"r²SCAN": 0.65, "HSE06": 0.64, "PBEsol": 0.68}, "initial-state_part_in_r²SCAN_eV": 0.56, "final-state_part_in_r²SCAN_eV": 0.09}, {"from": "free SiPh(OMe)3's O bonded to C and Si", "eV": {"r²SCAN": 1.04, "HSE06": 1.04, "PBEsol": 0.97}, "initial-state_part_in_r²SCAN_eV": 1.66, "final-state_part_in_r²SCAN_eV": -0.62}], "in_r²SCAN": {"bader_charge_without_and_with_the_hole_e": [-1.4, -0.78], "species'_gain_of_bader_electrons_with_the_hole": 0.07, "range_of_the_like_atoms'_initial-state_shifts_from_this_one_eV": [0.0, 0.18], "correction_for_the_hole's_images_already_included_eV": 2.52}}, {"line": "C 1s", "atom": "C6", "which_is": "C in SiPh(OMe)3, bonded to 2 C and Si", "atoms_like_it_with_itself": 1, "bond_lengths_ang": {"C": [1.4, 1.4], "Si": [1.84]}, "height_over_the_clean_face's_outermost_heavy_atom_ang": 2.1, "binding_energy_eV": {"r²SCAN": 290.47, "HSE06": 290.57, "PBEsol": 290.6}, "shifts": [{"from": "free SiPh(OMe)3's C bonded to 2 C and Si", "eV": {"r²SCAN": 0.86, "HSE06": 0.88, "PBEsol": 0.82}, "initial-state_part_in_r²SCAN_eV": 1.44, "final-state_part_in_r²SCAN_eV": -0.58}], "in_r²SCAN": {"bader_charge_without_and_with_the_hole_e": [-0.77, -1.52], "species'_gain_of_bader_electrons_with_the_hole": 0.06, "correction_for_the_hole's_images_already_included_eV": 2.57}}, {"line": "C 1s", "atom": "C7", "which_is": "C in SiPh(OMe)3, bonded to H and 2 C", "atoms_like_it_with_itself": 5, "bond_lengths_ang": {"H": [1.08], "C": [1.39, 1.39]}, "height_over_the_clean_face's_outermost_heavy_atom_ang": 3.4, "binding_energy_eV": {"r²SCAN": 290.88, "HSE06": 290.95, "PBEsol": 290.9}, "shifts": [{"from": "free SiPh(OMe)3's C bonded to H and 2 C (the mean of 5 such atoms, at 290.14 eV in r²SCAN, which lie from 290.06 to 290.19)", "eV": {"r²SCAN": 0.74, "HSE06": 0.75, "PBEsol": 0.68}, "initial-state_part_in_r²SCAN_eV": 1.25, "final-state_part_in_r²SCAN_eV": -0.51}], "in_r²SCAN": {"bader_charge_without_and_with_the_hole_e": [0.05, -1.23], "species'_gain_of_bader_electrons_with_the_hole": 0.05, "range_of_the_like_atoms'_initial-state_shifts_from_this_one_eV": [-0.13, 0.11], "correction_for_the_hole's_images_already_included_eV": 2.62}}, {"line": "Si 2p3/2", "atom": "Si8", "which_is": "surface Si bonded to 4 O, and to O of the species", "atoms_like_it_with_itself": 1, "bond_lengths_ang": {"O": [1.69, 1.73, 1.73, 1.74], "species O": [1.83]}, "height_over_the_clean_face's_outermost_heavy_atom_ang": -1.5, "binding_energy_eV": {"r²SCAN": 109.43, "HSE06": 109.5, "PBEsol": 109.14}, "shifts": [{"from": "the substrate's own line", "eV": {"r²SCAN": 0.62, "HSE06": 0.65, "PBEsol": 0.57}, "initial-state_part_in_r²SCAN_eV": 0.92, "final-state_part_in_r²SCAN_eV": -0.3}], "in_r²SCAN": {"bader_charge_without_and_with_the_hole_e": [3.23, 3.35], "correction_for_the_hole's_images_already_included_eV": 2.28}}], "agreement_of_the_functionals": {"shifts_whose_sign_they_agree_on": 11, "shifts_whose_sign_they_disagree_on": 0, "their_mean_span": "0.08 eV, or 8% of the shifts' mean size"}, "clean_face's_top_atoms'_binding_energies_in_r²SCAN_eV": ["O bonded to H and Si, 0.3 Å deep: 538.64", "Si bonded to 4 O, 1.1 Å deep: 109.34", "O bonded to 2 Si, 1.6 Å deep: 537.91"], "structure": {"about": "In Å, with z along the outward normal. The atoms with lines are numbered, and the rest of the species and the slab's nearest atoms follow.", "cell_ang": [[12.048, 0.0, 0.0], [-0.184, 12.041, 0.0], [0.0, 0.0, 26.0]], "atoms": ["Si1 0.00 0.00 0.00", "O2 -0.86 -1.14 -0.97", "C3 1.81 0.85 -1.81", "C4 -1.07 -2.49 -0.40", "O5 -0.99 0.68 1.06", "C6 1.26 -0.99 0.90", "C7 3.26 -2.40 2.25", "Si8 -1.57 -0.90 -2.64", "C 1.43 -0.84 2.28", "C 2.42 -1.55 2.95", "C 3.12 -2.56 0.88", "C 2.12 -1.86 0.21", "H 0.77 -0.18 2.83", "H 2.53 -1.43 4.02", "H 4.04 -2.95 2.78", "H 3.77 -3.22 0.33", "H 2.02 -1.99 -0.87", "H -1.99 -2.87 -0.82", "H -0.23 -3.12 -0.66", "H -1.15 -2.37 0.68", "C -1.86 1.80 0.89", "H -1.52 2.45 0.08", "H -1.86 2.36 1.83", "H -2.86 1.45 0.67", "O 0.63 1.10 -1.01", "H 2.65 0.59 -1.16", "H 1.61 0.06 -2.52", "H 2.04 1.77 -2.34", "O -0.60 0.08 -3.61", "O -2.28 0.56 -2.06", "O -3.09 -1.73 -2.54", "O -0.63 -2.28 -3.14", "H 0.76 3.00 -1.00", "O 3.70 -3.89 -2.17", "O 2.83 3.20 -4.36", "O 1.57 -1.56 -4.58", "O 1.13 3.89 -1.10", "O -3.37 2.88 -1.84", "O 3.17 0.52 -4.79", "O -2.92 -0.43 -5.08", "Si 2.43 1.89 -5.28", "Si 3.10 -1.12 -4.88", "O -1.22 4.70 -1.93", "Si -3.62 1.35 -2.44", "O 0.83 1.69 -5.16", "Si -0.52 0.81 -5.03", "O 1.29 -5.64 -1.70", "Si -4.70 -1.35 -2.74", "Si 0.54 -2.75 -4.15", "Si -2.78 4.35 -2.31", "O 4.07 -1.80 -3.77", "O 1.51 -3.93 -3.57"]}, "run_times": ["the ground state of a slab in VASP, in PBEsol and then r²SCAN and then HSE06, with its answer to a field (122 atoms): 1,634 s on 16 vCPUs (AMD EPYC).", "a core hole of a slab in VASP, in PBEsol and then r²SCAN and then HSE06, 8 runs (122 atoms): 513 to 1,035 s each on 16 vCPUs (AMD EPYC, Intel Xeon)."]}